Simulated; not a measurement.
{"formula": "Ni9CuSb2", "space_group": "P4/mmm", "property": "magnetic moments under pressure", "method": {"name": "r²SCAN, from cells of slightly less and more volume with the shape and atoms relaxed, at 0 K", "program": "dft", "known_error": "In our tests of r²SCAN on three strongly magnetic metals, the net moment's fall with pressure was within 12% of the measured one in two of them, but three times too small in YFe₂, and in 29 crystals whose d ln m/d ln V was 1 or more, another meta-GGA found no magnetic order in half, and typically differed by a factor of two in the rest."}, "notes": ["The values leave out spin–orbit coupling.", "The remaining notes are on the crystal's structure and ground state.", "r²SCAN can give a metal moments that are too large, or that the real one lacks, and can choose the wrong order."], "values": {"log_moment_slope_with_log_volume": 2.05, "hydrostatic_bulk_modulus_GPa": 190}, "structure": {"cell": {"a": 3.658, "c": 10.723}, "sites": [["Ni", "1a", 0, 0, 0], ["Ni", "2e", 0, 0.5, 0.5], ["Ni", "2g", 0, 0, 0.332], ["Ni", "4i", 0, 0.5, 0.1534], ["Cu", "1c", 0.5, 0.5, 0], ["Sb", "2h", 0.5, 0.5, 0.3225]], "relaxed_in": "r²SCAN", "starting_structure": "a calculated one from the Alexandria database"}, "ground_state": {"method": "r²SCAN", "program": "dft", "energy_above_hull_meV_per_atom": 36, "magnetic_order": "ferromagnetic"}, "notes_on_the_results": {"notes": ["With 2% less and more volume (steps of 0.02 in ln V), and the shape and atoms relaxed, in the same magnetic order, the pressure changes by +3.99 and −3.61 GPa, which is a bulk modulus of 190 GPa. Each 1% of volume changes a by 0.33% and c by 0.34%.", "The integral of the spin density's size, which is 0.27 μB per atom, changes by −4.04% when squeezed and by +4.17% when stretched, so d ln m/d ln V is 2.05. The net moment changes by −0.010 and +0.009 μB per formula unit."]}, "run_times": {"this_property": ["r²SCAN relaxation in a fixed cell, 5 runs (12 atoms, 588 k-points, spin-polarised): from 32 s (3 steps) to 64 s (4 steps) on 16 vCPUs, summing to 3.7 min."]}}